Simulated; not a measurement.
{"material": "TaNiGe", "space_group": "Pnma (62)", "method": "Plane-wave PAW DFT in our DFT code, on a perfect, fully ordered crystal, which may really be disordered, or stable only at another pressure or temperature. The main method, r²SCAN, relaxed it at 0 K within its space group, and searched its primitive cell for a lower electronic or magnetic state. Its Fermi surface is in r²SCAN, PBEsol, LAK (the meta-GGA of Lebeda, Aschebrock and Kümmel), HSE06 and r²SCAN with spin–orbit coupling, all from that structure and any moments, with no further search. Spin–orbit coupling is left out unless it's named. The interpolated bands were cut into sheets at a row of energies, for a thermal mean at 295 K, and Chambers's formula was summed over the electrons' semiclassical orbits on them, without magnetic breakdown. Except in any section on phonons, the scattering isn't calculated. Every state is assumed to have either the same mean free path λ or the same relaxation time, whose size then cancels from the weak-field Hall coefficient. In r²SCAN the sheets are the program's coarser ones, since the run with the usual ones failed. The Hall tensors for assumed scattering in r²SCAN, at 295 K, and any bands' parts of them, come instead from further runs, in which our own code summed the weak-field limit of Chambers's formula over the sheets' triangles, with no orbits. Those sheets were cut at the usual accuracy.", "definitions": "The Hall tensor R is that of E = (R B) × J, and is negative for electrons. Its mean is a third of its trace. The Hall density is 1/|eR|, from that mean, and counts the carriers only for a single round pocket. ρλ is the resistivity times an equal path, and its mean is that of the mean conductivity. The Hall mobility is the size of the mean R over the mean resistivity, so in an anisotropic metal it mixes directions. It's left out where the anisotropy is extreme, or puts it above the mobility for every choice of axes. The ballistic conductance is per area of the named plane. x lies along a, y in the plane of a and b, and z at right angles to both.", "tests": "Our tests, as shares of a Hall tensor's largest component (or of 0.5e-10 m³/C, if that is more), for assumed scattering: in the main method, finer meshes and sheets moved about 4,000 metals' tensors at 0 K by a median 0.3%, about one in 100 by over 10%, and the worst by 56%. Our own sum over the triangles stands in for the orbits where the usual sheets failed, where ρλ differs over tenfold between directions, or where the tensors at 0 and 295 K lie very far apart. In PBEsol, VASP with BoltzTraP2 repeated 131 cells of up to 8 atoms within a median 2.5% for equal paths and 5% for equal times, though a tenth were over about 20% off, and the worst 73%. The finer settings moved the mean transverse magnetoresistance at 100 T nm by a median 0.3% of itself and up to 20%, where it's over 0.001%. HSE06's k-mesh is twice as coarse as the others', and neither it nor the phonons' meshes were tested.", "lab_check": "Our Hall coefficients missed their lab check, which was fixed beforehand for equal paths. In 15 nonmagnetic compounds at room temperature, two of them silicides and none an aluminide, the main method's differed from the measured ones by a median 59%, with one sign wrong, and 5 of 14 elements' signs were wrong too. For equal times the compounds' differed by 57%, with no sign wrong. With the phonons' own scattering they differed by 39%, with no sign wrong, in the 14 that gave a value. Most of the measurements are of films or were read off figures, and three doubtful ones were left out. Other studies of three of our worst misses, which we looked for only afterwards, differ from those used by up to tenfold and lie nearer to ours, so these figures may overstate our errors up to twofold.", "series": ["Crystals in Pnma with 4 Ge, 4 Ni and 4 X in the primitive cell: Hall coefficients", "Crystals in Pnma with 4 Ni, 4 Ta and 4 X in the primitive cell: Hall coefficients"], "doubts": ["Some of these results are doubtful; see the notes after them."], "with_the_phonons'_scattering": "Its phonons weren't calculated, so its stability is unchecked too.", "Hall_coefficient_at_295_K_for_assumed_scattering_1e-10_m3_C": {"r²SCAN": {"equal_mean_free_paths": {"field along a": 3.75, "field along b": 2.83, "field along c": 0.614, "mean": 2.4}, "equal_relaxation_times": {"field along a": 3.15, "field along b": 2.01, "field along c": -0.59, "mean": 1.52}}, "PBEsol": {"equal_mean_free_paths": {"field along a": 3.65, "field along b": 3.12, "field along c": 0.356, "mean": 2.38}, "equal_relaxation_times": {"field along a": 3.29, "field along b": 2.3, "field along c": -0.821, "mean": 1.59}}, "LAK": {"equal_mean_free_paths": {"field along a": 3.38, "field along b": 2.67, "field along c": 0.917, "mean": 2.32}, "equal_relaxation_times": {"field along a": 2.79, "field along b": 2.11, "field along c": -0.116, "mean": 1.6}}, "HSE06": {"equal_mean_free_paths": {"field along a": 2.81, "field along b": 3.74, "field along c": 1.65, "mean": 2.73}, "equal_relaxation_times": {"field along a": 2.22, "field along b": 3.01, "field along c": 1.06, "mean": 2.1}}, "r²SCAN with spin–orbit coupling": {"equal_mean_free_paths": {"field along a": 4.13, "field along b": 2.97, "field along c": 0.223, "mean": 2.44}, "equal_relaxation_times": {"field along a": 3.11, "field along b": 1.97, "field along c": -1.37, "mean": 1.24}}}, "its_mean_for_equal_paths": {"sign": "All 5 methods with a value have it positive, though they share that assumption.", "range_across_methods_1e-10_m3_C": 0.41, "as_percent_of_their_mean_size": 17.0}, "from_that_mean": {"r²SCAN": {"sign": "as of holes", "Hall_density_1e22_per_cm3": 2.61, "Hall_density_per_atom": 0.364, "Hall_mobility_for_each_nm_of_path_cm2_V_s": 1.25}, "PBEsol": {"sign": "as of holes", "Hall_density_1e22_per_cm3": 2.63, "Hall_density_per_atom": 0.367, "Hall_mobility_for_each_nm_of_path_cm2_V_s": 1.25}, "LAK": {"sign": "as of holes", "Hall_density_1e22_per_cm3": 2.69, "Hall_density_per_atom": 0.375, "Hall_mobility_for_each_nm_of_path_cm2_V_s": 1.21}, "HSE06": {"sign": "as of holes", "Hall_density_1e22_per_cm3": 2.29, "Hall_density_per_atom": 0.319, "Hall_mobility_for_each_nm_of_path_cm2_V_s": 1.37}, "r²SCAN with spin–orbit coupling": {"sign": "as of holes", "Hall_density_1e22_per_cm3": 2.56, "Hall_density_per_atom": 0.357, "Hall_mobility_for_each_nm_of_path_cm2_V_s": 1.24}}, "by_band_in_r²SCAN_for_equal_paths": {"about": "The bands near the Fermi level, upwards in energy, but for those with next to no part. Two that a screw axis sticks together on a face of the zone count as one.", "bands": [{"percent_of_the_conductivity": 49.4, "part_of_the_mean_Hall_coefficient_1e-10_m3_C": 5.64}, {"percent_of_the_conductivity": 50.6, "part_of_the_mean_Hall_coefficient_1e-10_m3_C": -3.24}]}, "magnetoresistance": {"about": "The rise of the resistivity in a field, in % and to no finer than 0.001, for equal paths. It depends only on the field times the path. A mean is over fields and currents along x, y and z. These values have no lab check.", "transverse_mean": {"r²SCAN": {"100 T nm": 1.5, "1000 T nm": 36.0}, "PBEsol": {"100 T nm": 1.5, "1000 T nm": 37.0}, "LAK": {"100 T nm": 1.5, "1000 T nm": 36.0}, "HSE06": {"100 T nm": 1.5, "1000 T nm": 37.0}, "r²SCAN with spin–orbit coupling": {"100 T nm": 2.2, "1000 T nm": 49.0}}, "longitudinal_mean": {"r²SCAN": {"100 T nm": 0.86, "1000 T nm": 19.0}, "PBEsol": {"100 T nm": 0.84, "1000 T nm": 20.0}, "LAK": {"100 T nm": 0.87, "1000 T nm": 20.0}, "HSE06": {"100 T nm": 0.86, "1000 T nm": 21.0}, "r²SCAN with spin–orbit coupling": {"100 T nm": 0.71, "1000 T nm": 14.0}}, "in_r²SCAN_at_100_T_nm": {"field along x": {"current along x": 0.49, "current along y": 1.5, "current along z": 1.2}, "field along y": {"current along x": 1.2, "current along y": 1.0, "current along z": 1.9}, "field along z": {"current along x": 1.1, "current along y": 2.1, "current along z": 1.0}}}, "Fermi_surface": {"r²SCAN": {"rho_lambda_1e-16_ohm_m2": {"along a": 13.9, "along b": 23.7, "along c": 23.8, "mean": 19.2}, "mean_speed_1e5_m_s": 3.29, "ballistic_conductance_1e15_S_m2": {"(001)": 0.333, "(100)": 0.481, "(010)": 0.357, "(110)": 0.365, "(101)": 0.431, "(011)": 0.352, "(111)": 0.372}}, "PBEsol": {"rho_lambda_1e-16_ohm_m2": {"along a": 13.8, "along b": 23.8, "along c": 23.3, "mean": 19.0}, "mean_speed_1e5_m_s": 3.1, "ballistic_conductance_1e15_S_m2": {"(001)": 0.337, "(100)": 0.485, "(010)": 0.355, "(110)": 0.368, "(101)": 0.436, "(011)": 0.354, "(111)": 0.376}}, "LAK": {"rho_lambda_1e-16_ohm_m2": {"along a": 14.0, "along b": 22.7, "along c": 24.4, "mean": 19.2}, "mean_speed_1e5_m_s": 3.38, "ballistic_conductance_1e15_S_m2": {"(001)": 0.329, "(100)": 0.481, "(010)": 0.367, "(110)": 0.37, "(101)": 0.428, "(011)": 0.358, "(111)": 0.376}}, "HSE06": {"rho_lambda_1e-16_ohm_m2": {"along a": 14.3, "along b": 23.2, "along c": 26.4, "mean": 19.9}, "mean_speed_1e5_m_s": 4.47, "ballistic_conductance_1e15_S_m2": {"(001)": 0.307, "(100)": 0.468, "(010)": 0.358, "(110)": 0.36, "(101)": 0.414, "(011)": 0.347, "(111)": 0.362}}, "r²SCAN with spin–orbit coupling": {"rho_lambda_1e-16_ohm_m2": {"along a": 14.2, "along b": 24.0, "along c": 24.7, "mean": 19.7}, "mean_speed_1e5_m_s": 3.17, "ballistic_conductance_1e15_S_m2": {"(001)": 0.321, "(100)": 0.469, "(010)": 0.349, "(110)": 0.357, "(101)": 0.421, "(011)": 0.345, "(111)": 0.365}}}, "at_0_K": {"Hall_coefficient_1e-10_m3_C": {"r²SCAN": {"equal_mean_free_paths": {"field along a": 4.2, "field along b": 3.01, "field along c": 0.796, "mean": 2.67}, "equal_relaxation_times": {"field along a": 4.02, "field along b": 2.36, "field along c": -0.494, "mean": 1.96}}}, "largest_change_of_a_component_with_finer_meshes_and_sheets_in_r²SCAN": {"equal_mean_free_paths": {"1e-10_m3_C": 0.011, "percent_of_the_largest_component": 0.3}, "equal_relaxation_times": {"1e-10_m3_C": 0.008, "percent_of_the_largest_component": 0.2}}}, "copper_calculated_likewise": {"Hall_coefficient_at_295_K_1e-10_m3_C": {"with_the_phonons'_scattering": {"r²SCAN": -0.399, "PBEsol": -0.389, "RPBE": -0.477}, "equal_mean_free_paths": {"r²SCAN": -0.357, "PBEsol": -0.358, "LAK": -0.35, "HSE06": -0.375}, "equal_relaxation_times": {"r²SCAN": -0.452, "PBEsol": -0.453, "LAK": -0.444, "HSE06": -0.472}}, "transverse_magnetoresistance_at_100_T_nm_percent": {"r²SCAN": 0.027, "PBEsol": 0.027, "LAK": 0.027, "HSE06": 0.028}}, "structure_in_r²SCAN": {"conventional_cell": {"lengths_A": [6.2631, 3.7443, 7.1532], "angles_deg": [90.0, 90.0, 90.0]}, "primitive_vectors_A": [[6.2631, 0.0, 0.0], [0.0, 3.7443, 0.0], [0.0, 0.0, 7.1532]], "fractional_sites": [["Ta", 0.0146, 0.25, 0.1762], ["Ta", 0.4854, 0.75, 0.6762], ["Ta", 0.9854, 0.75, 0.8238], ["Ta", 0.5146, 0.25, 0.3238], ["Ni", 0.1635, 0.25, 0.5737], ["Ni", 0.3365, 0.75, 0.0737], ["Ni", 0.8365, 0.75, 0.4263], ["Ni", 0.6635, 0.25, 0.9263], ["Ge", 0.2857, 0.25, 0.8865], ["Ge", 0.2143, 0.75, 0.3865], ["Ge", 0.7143, 0.75, 0.1135], ["Ge", 0.7857, 0.25, 0.6135]]}, "notes_on_the_results": {"doubts": ["In HSE06 the program warned of a possible lower state, with a gap or unpaired spins, though true metals can get that warning too. None was searched for.", "For a field along at least one axis, the Hall coefficient's sign depends on the scattering."]}, "run_times": ["r²SCAN relaxation of the crystal, with a search for lower electronic states, in our DFT code (12 atoms): 410 s on 32 vCPUs (Intel Xeon).", "r²SCAN Fermi sheets at 295 K, with their orbits in a magnetic field, in our DFT code, in which at least one calculation stopped for want of memory: 90 s on 16 vCPUs (AMD EPYC).", "r²SCAN Fermi sheets at 295 K, with their orbits in a magnetic field, in our DFT code (12 atoms): 44 s on 16 vCPUs (Intel Xeon).", "r²SCAN Fermi sheets at 0 K, with their orbits in a magnetic field, in our DFT code, 2 runs (12 atoms): 39 to 80 s each on 16 vCPUs (AMD EPYC).", "PBEsol Fermi sheets at 295 K, with their orbits in a magnetic field, in our DFT code (12 atoms): 185 s on 16 vCPUs (AMD EPYC).", "LAK Fermi sheets at 295 K, with their orbits in a magnetic field, in our DFT code (12 atoms): 349 s on 16 vCPUs (Intel Xeon).", "HSE06 Fermi sheets at 295 K, with their orbits in a magnetic field, in our DFT code (12 atoms): 221 s on 16 vCPUs (AMD EPYC).", "r²SCAN with spin–orbit coupling Fermi sheets at 295 K, with their orbits in a magnetic field, in our DFT code (12 atoms): 292 s on 16 vCPUs (AMD EPYC).", "r²SCAN Fermi sheets at 295 K, for the sum over their triangles, in our DFT code, 2 runs (12 atoms): 71 to 233 s each on 16 vCPUs (AMD EPYC, Intel Xeon)."]}